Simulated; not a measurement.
{"formula": "Cu7V6O19", "space_group": "P-1", "property": "orbital make-up of the electronic states", "method": {"name": "r²SCAN+U (U = 3 eV on Cu and 1 eV on V), with Löwdin's projections of the states", "program": "our DFT code", "known_error": "In our tests on eleven compounds of Cr to Ni, VASP's U, which acts on other orbitals than our DFT code's, gave the d states 1 to 9 points more of the valence edge, in one made the lowest empty state another band's, and moved the d states' centre up by up to 0.4 eV and the anion's p down by up to 0.6 in the five where those were compared, while another choice of orbitals often changes a share by 10 to 60% of itself."}, "notes": ["Our DFT code projects the states on free atoms' orbitals, made orthogonal by Löwdin's method, and our own script averages over energy, so counts and shares are approximate.", "A shell's centre is the mean energy of the middle 80% of its filled states, over all its element's atoms, and its marks are the means around their 10% and 90% points. Its count includes its share of the bonds, so a formally empty shell has one too.", "What a shell has below the lowest energy that is counted, as in the 2s bands of N, O and F, is left out, so its count can be short.", "Energies are from the valence-band top, and states are counted down to −12 eV. A shell may have gaps between its marks, so its centre is a mean and needn't be a level. Weight in a distant band can pull a mark far out, and the centre too.", "The U lowers the filled states of the shell that it acts on and raises the empty ones, so these figures depend on its size.", "The shares of the highest filled and the lowest empty state are means over any states that are degenerate with them. Those within 0.3 eV can differ, since a flatter band nearby can outweigh that state.", "The rest of the states lies in shells that aren't named, such as most elements' outer s, or in no orbital, as between the atoms. Most metals' empty p shells aren't projected on, so their neighbours' counts and shares take in part of that weight.", "The remaining notes are on the crystal's structure and ground state.", "In our tests on ten oxides and oxychlorides of divalent Cu, the gap in r²SCAN with a U missed measured ones by 0.4 eV on average, and was from 1.0 too narrow to 0.4 too wide.", "r²SCAN+U can choose the wrong magnetic order, or give one to a crystal that really has none.", "With a U, an order of the d orbitals can distort a crystal far more than it really does."], "caution": "The crystal's structure or ground state is in some doubt; see the notes after the results.", "structure": {"cell": {"a": 7.217, "b": 7.735, "c": 7.784, "alpha": 111.37, "beta": 108.3, "gamma": 106.55}, "sites": [["Cu", "1a", 0, 0, 0], ["Cu", "2i", 0.1336, 0.8032, 0.3159], ["Cu", "2i", 0.1786, 0.3126, 0.5109], ["Cu", "2i", 0.3274, 0.5252, 0.2053], ["V", "2i", 0.1926, 0.7124, 0.8779], ["V", "2i", 0.3194, 0.1308, 0.8409], ["V", "2i", 0.4838, 0.1702, 0.289], ["O", "1d", 0.5, 0, 0], ["O", "2i", 0.0359, 0.4879, 0.1941], ["O", "2i", 0.0747, 0.8686, 0.7765], ["O", "2i", 0.1592, 0.2031, 0.7074], ["O", "2i", 0.2148, 0.9219, 0.1442], ["O", "2i", 0.2645, 0.6168, 0.6754], ["O", "2i", 0.324, 0.2475, 0.0942], ["O", "2i", 0.3475, 0.9389, 0.6184], ["O", "2i", 0.4036, 0.6804, 0.063], ["O", "2i", 0.4514, 0.3006, 0.4912]], "relaxed_in": "r²SCAN+U (U = 3 eV on Cu and 1 eV on V)", "starting_structure": "a calculated one from the Open Quantum Materials Database"}, "values": {"filled_shells": {"Cu 3d": {"electrons_per_atom": 9.6, "centre_eV": -1.52, "lower_mark_eV": -4.6, "upper_mark_eV": -0.3}, "V 3d": {"electrons_per_atom": 2.9, "centre_eV": -4.41, "lower_mark_eV": -6.3, "upper_mark_eV": -0.7}, "O 2p": {"electrons_per_atom": 4.9, "centre_eV": -4.26, "lower_mark_eV": -6.2, "upper_mark_eV": -1.6}}, "shares_within_0.3_eV_of_the_valence_band_top_percent": {"Cu 3d": 67, "O 2p": 26, "V 3d": 5, "the rest": 3}, "shares_within_0.3_eV_of_the_conduction_band_bottom_percent": {"V 3d": 53, "Cu 3d": 25, "O 2p": 18, "the rest": 3}, "shares_of_the_highest_filled_state_percent": {"Cu 3d": 64, "O 2p": 30, "V 3d": 4, "the rest": 2}, "shares_of_the_lowest_empty_state_percent": {"V 3d": 47, "Cu 3d": 32, "O 2p": 18, "the rest": 3}}, "ground_state": {"method": "r²SCAN+U", "program": "our DFT code", "energy_above_hull_meV_per_atom": 0, "magnetic_order": "antiferromagnetic"}, "notes_on_the_results": {"notes": ["The remaining notes are on the crystal's structure and ground state.", "The crystal's relaxation began in space group R-3 with 32 atoms in the primitive cell, and didn't keep that symmetry.", "The electrons with a U may settle in several states, and this is the lowest that a search found in this cell."]}, "run_times": {"this_property": ["Our DFT code, r²SCAN+U single point with density of states (64 atoms, 48 k-points, 320-point k-mesh for the density of states, spin-polarised): 26 min on 16 vCPUs (AMD EPYC)."]}}